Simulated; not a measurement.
{"formula": "VFePd4", "space_group": "P4/mmm", "property": "magnetocrystalline anisotropy and orbital moments", "method": {"name": "r²SCAN with spin–orbit coupling, in the projected form, by second variation, summed by tetrahedra", "program": "dft", "known_error": "On 20 ferromagnetic metals in our tests, given their measured structures and orders, it had the measured easy direction for 16 and the anisotropy constant within a factor of two for 10, but another order can reverse its sign. r²SCAN has no unique form for spins that can tilt. On 60 random magnets with small cells, in the DFT code but with smearing, older PAW data and coarser k-meshes, the spin–orbit part in its multicollinear form, which we trust less, differed from the projected form's by a median of 21%, and had the other sign for 6. In the projected form, second variation came within 10% of self-consistent runs for 56 of the 58 of those that had both."}, "notes": ["The anisotropy is for 0 K, and includes the dipolar energy. We haven't tested the orbital moments against measurements.", "An element's sites are numbered as they come in the structure.", "The remaining notes are on the crystal's structure and ground state.", "r²SCAN puts the magnetic metals Cr, Fe and Co too low in energy beside many of their compounds, so one that has been made can seem unstable, most of all where that element is among its competing phases.", "r²SCAN can give a metal moments that are too large, or that the real one lacks, and can choose the wrong order."], "caution": "The crystal's structure or ground state is in some doubt; see the notes after the results.", "structure": {"cell": {"a": 2.752, "c": 11.384}, "sites": [["V", "1a", 0, 0, 0], ["Fe", "1d", 0.5, 0.5, 0.5], ["Pd", "2g", 0, 0, 0.344], ["Pd", "2h", 0.5, 0.5, 0.1616]], "relaxed_in": "r²SCAN", "starting_structure": "a calculated one from the Alexandria database"}, "values": {"anisotropy_constant_MJ_per_m3": 0.56, "anisotropy_energy_meV_per_magnetic_atom": 0.15, "easy_axis": "b", "direction_is_clear_of_the_k_point_error": true, "orbital_moments_μB": {"spins along b": {"V": 0.016, "Fe": 0.053, "Pd1": 0.032, "Pd2": 0.001}, "spins along c": {"V": -0.008, "Fe": 0.056, "Pd1": 0.026, "Pd2": 0.005}}}, "ground_state": {"method": "r²SCAN", "program": "dft", "energy_above_hull_meV_per_atom": 32, "magnetic_order": "antiferromagnetic"}, "notes_on_the_results": {"notes": ["In the calculated order, spins are opposed in half of the V–V pairs at 2.75 Å and in none of the Fe–Fe pairs at 3.89 Å. The real crystal's pattern can be another.", "Spin–orbit coupling is added to the collinear state by second variation. In r²SCAN the spin moments within atomic spheres are V ±1.62; Fe ±3.35; Pd1 ±0.31 and ±0.28; Pd2 ±0.04 μB. The magnetic atoms are taken to be those of V and Fe.", "The easiest direction is b. Spins along c cost 0.149 meV per magnetic atom more, and along a, the hardest, 0.153. The barrier between the first two is K = 0.56 MJ/m³, to within about 0.05 from the k-points and how they are summed. The order has less symmetry than the crystal, and these directions are for one of its domains.", "In meV per magnetic atom, the energy along c less that along b is made of +0.048 from spin–orbit coupling in second variation with smearing, +0.015 from removing the smearing and +0.086 from the dipolar fields between the atoms (without a sample's shape). Half the change in each element's spin–orbit energy is V −0.037, Fe +0.046, Pd +0.038. That splits what two elements cause together equally between them, and would add up to the first part if second order were exact.", "Orbital moments are means over a site's atoms, projected on orthogonalised (Löwdin) atomic orbitals, in second variation, and positive where parallel to the atom's spin.", "The dipolar part is summed over the spin density of the run without spin–orbit coupling. It leaves out each atom's field on itself, taking an atom to be all the points that lie nearest to it. With touching spheres as the atoms, it would be +0.085 meV per magnetic atom, in place of +0.086.", "In its projected form, r²SCAN sees the spin density only along the direction that is being tested, so a tilt of the spins away from that direction has no exchange field.", "The finest k-mesh has 4,158 points. The directions' energies are summed on it by tetrahedra, which have no smearing but converge more slowly with the k-mesh. The density, the spin and orbital moments and the elements' shares have a Gaussian smearing of 0.1 eV. The PAW data and the cutoff, of 561 eV, are the defaults of the DFT code.", "The remaining notes are on the crystal's structure and ground state.", "In its magnetic order, a distortion strains the crystal by up to 0.4%, which is averaged out in the structure that is given."]}, "run_times": {"this_property": ["r²SCAN single point (24 atoms, 154 k-points, spin-polarised): 55 s on 16 vCPUs (Intel Xeon).", "NumPy and SciPy, dipolar sum over the spin density: 10 s on 16 vCPUs (Intel Xeon).", "r²SCAN single point with force-theorem magnetic anisotropy, continued from the converged state, 3 runs (24 atoms, 154 k-points, spin-polarised): from 4.6 min to 37 min (4,158-point k-mesh for the non-self-consistent bands) on 16 vCPUs (Intel Xeon), summing to 59 min.", "Together these used 16 vCPU-hours."]}}